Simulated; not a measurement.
{"formula": "Tm2CdS4", "space_group": "Fd-3m", "property": "orbital make-up of the electronic states", "method": {"name": "r²SCAN, with Löwdin's projections of the states", "program": "our DFT code", "known_error": "In our tests on 61 crystals, our DFT code and VASP agreed within 0.05 eV on a centre and 1 point on a share nine times in ten, but another choice of orbitals often changes a share by 10 to 60% of itself, and typically moves a centre by 0.1 eV, or by 0.3 for an early metal's d and 0.7 for a metal's p."}, "notes": ["Our DFT code projects the states on free atoms' orbitals, made orthogonal by Löwdin's method, and our own script averages over energy, so counts and shares are approximate.", "A shell's centre is the mean energy of the middle 80% of its filled states, over all its element's atoms, and its marks are the means around their 10% and 90% points. Its count includes its share of the bonds, so a formally empty shell has one too.", "In our tests against measurement (in arXiv:1505.05245 and arXiv:2007.11150), r²SCAN put the d states of Zn and Cd 1.6 to 3.2 eV too high.", "Energies are from the valence-band top, and states are counted down to −17 eV. A shell may have gaps between its marks, so its centre is a mean and needn't be a level. Weight in a distant band can pull a mark far out, and the centre too.", "The shares of the highest filled and the lowest empty state are means over any states that are degenerate with them. Those within 0.3 eV can differ, since a flatter band nearby can outweigh that state.", "The d shell of Tm is wide enough to take in part of the neighbours' states, so its weight in the filled states can be too high.", "The remaining notes are on the crystal's structure and ground state.", "Tm is calculated as trivalent, with its 4f electrons held in the core, so their moment and levels are left out. Its PAW file is pslibrary's, regenerated with an added f projector that was set by agreement with VASP.", "Tm's empty 4f level may really lie below the conduction band, and narrow the gap.", "The gap in r²SCAN is typically 20 to 30% too narrow, by our tests."], "caution": "Some of these results are doubtful; see the notes after them.", "structure": {"origin_choice": 2, "cell": {"a": 11.113}, "sites": [["Tm", "16c", 0, 0, 0], ["Cd", "8b", 0.375, 0.375, 0.375], ["S", "32e", 0.2422, 0.2422, 0.2422]], "relaxed_in": "r²SCAN", "starting_structure": "a calculated one from the Materials Project"}, "values": {"filled_shells": {"Tm 5d": {"electrons_per_atom": 1.8, "centre_eV": null, "lower_mark_eV": null, "upper_mark_eV": -1.2}, "Cd 4d": {"electrons_per_atom": 10.0, "centre_eV": -7.57, "lower_mark_eV": -7.6, "upper_mark_eV": -7.4}, "S 3p": {"electrons_per_atom": 4.9, "centre_eV": -1.77, "lower_mark_eV": -3.4, "upper_mark_eV": -0.6}}, "shares_within_0.3_eV_of_the_valence_band_top_percent": {"S 3p": 94, "Tm 5d": 3, "Cd 4d": 1, "the rest": 2}, "shares_within_0.3_eV_of_the_conduction_band_bottom_percent": {"Tm 5d": 49, "S 3p": 5, "the rest": 46}, "shares_of_the_highest_filled_state_percent": {"S 3p": 97, "Cd 4d": 2, "the rest": 1}, "shares_of_the_lowest_empty_state_percent": {"Tm 5d": 50, "the rest": 50}}, "ground_state": {"method": "r²SCAN", "program": "our DFT code", "energy_above_hull_meV_per_atom": 0, "magnetic_order_without_4f_moments": "none"}, "notes_on_the_results": {"notes": ["Part of Tm 5d lies far down, among the s bands, which pull its lower mark down to −11.7 eV, and can pull its centre too, which comes out at −3.39 eV, so neither is given as a value.", "The rest of the states lies in shells that aren't named, such as most elements' outer s, or in no orbital, as between the atoms. At the conduction-band bottom it is so large that the named shells are a poor description. Most metals' empty p shells aren't projected on, so their neighbours' counts and shares take in part of that weight.", "The remaining notes are on the crystal's structure and ground state.", "Learned potentials relaxed some other structures of this formula and put them higher, and DFT didn't calculate them, so one may still be lower."]}, "run_times": {"this_property": ["Our DFT code, r²SCAN single point with density of states (14 atoms, 4×4×4 k-mesh, 9×9×9 k-mesh for the density of states): 13 s on 16 vCPUs (AMD EPYC)."]}}